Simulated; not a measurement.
{"formula": "HoMnO3", "space_group": "P6_3cm", "property": "relaxed structure and ground state", "method": {"name": "r²SCAN+U (U = 1.7 eV on Mn)", "program": "our DFT code", "in_general": "The crystal is relaxed with density functional theory in our DFT code, a plane-wave PAW code, using r²SCAN+U, with spin. That is r²SCAN, a meta-GGA functional, with Dudarev's U of 1.4 eV on Ti, 1 eV on V, 1 eV on Cr, 1.7 eV on Mn, 2.5 eV on Fe, 2.3 eV on Co, 2.4 eV on Ni, 2.7 eV on Mo and 3 eV on W. DFT starts from a learned potential's guess (PET-MAD or PET-OMat) where that lies near the starting structure, and from the starting structure too where the guess goes far. A few collinear magnetic orders are tried wherever a moment survives, and the relaxation keeps the starting symmetry unless such an order, or an order of the orbitals, lowers it. All this is at 0 K, for perfectly ordered crystals, without zero-point energy, spin–orbit coupling or long-range dispersion forces. Each U acts on the metal's d orbitals, made orthogonal to its neighbours' orbitals. Shinagawa et al. fitted the values to oxides' enthalpies and cathodes' voltages (2026, arXiv:2611.35542), and we refitted V's and Fe's to measured enthalpies, since theirs act on other orbitals and are too strong on these. With a U the d electrons can settle in several states. So where a magnetic ion's electrons have a choice of orbitals, or a magnet has little or no gap, our DFT code searches for the lowest state within the cell. Where its orbitals have less symmetry than the crystal, the atoms are free to follow. Bonding puts some charge into orbitals that are formally empty, most often under 0.4 of an electron for each orbital and spin, but up to about 0.75 in those that point at the anions around trivalent or tetravalent Mn or Ni. So a d shell's printed occupations add up to more than its ion's count, by about 0.3 for a divalent ion in an oxide, 1 for a trivalent one, 2 for a tetravalent one, and 2 to 4.5 where it is formally empty.", "caveats": ["Holding 4f in the core leaves false steps in formation energy. Beyond La's own error against measurement, our sesquioxides in plain r²SCAN are bound too weakly by 0.4 eV for each Pr, 0.25 for Nd and 0.1 for Sm, and too strongly by up to 0.1 for Tb to Er and 0.2 for Tm.", "The steps are smaller in alloys. The energy above competing phases mostly cancels these steps. A frozen 4f shell overstates the lanthanides' contraction. In our r²SCAN tests against measured cells, insulators' volumes were typically 2% too large with Pr or Nd and 1 to 2% too small with Dy to Tm, against 0.5% too large with Y, La or Lu.", "The reference energies of O₂, F₂, Cl₂ and each metal with a U, and most values of U, were fitted to measured formation enthalpies, which may have included this crystal's.", "Our PAW files hold the 4f electrons of Ho in the core, as those of a trivalent ion, so its 4f moments and levels are left out unless a method treats that shell by name."]}, "notes": ["Ho is calculated as trivalent, with its 4f electrons held in the core, so their moment and levels are left out. Its PAW file is pslibrary's, regenerated by Quantum ESPRESSO 7.5's atomic code with an added f projector that was set by agreement with VASP.", "Holding 4f in the core leaves false steps in formation energy. Beyond La's own error against measurement, our sesquioxides in plain r²SCAN are bound too weakly by 0.4 eV for each Pr, 0.25 for Nd and 0.1 for Sm, and too strongly by up to 0.1 for Tb to Er and 0.2 for Tm. Gd's and Lu's, with 4f in the valence, are 0.15 and 0.2 too weak on that scale. The steps are smaller in alloys. The energy above competing phases mostly cancels these steps. A frozen 4f shell overstates the lanthanides' contraction. In our r²SCAN tests against measured cells, insulators' volumes were typically 2% too large with Pr or Nd and 1 to 2% too small with Dy to Tm, against 0.5% too large with Y, La or Lu."], "caution": "Some of these results are doubtful; see the notes after them.", "values": {"volume_Å3_per_atom": 12.27, "density_g_per_cm3": 7.25, "band_gap_eV": 1.32, "least_direct_gap_eV": 1.32, "magnetic_order_without_4f_moments": "ferrimagnetic", "net_spin_moment_without_4f_moments_μB_per_formula_unit": 1.33, "largest_atomic_spin_moment_without_4f_moments_μB": 3.27}, "structure": {"cell": {"a": 6.103, "c": 11.412}, "sites": [["Ho", "2a", 0, 0, 0], ["Ho", "4b", "1/3", "2/3", 0.0455], ["Mn", "6c", 0.3336, 0, 0.2759], ["O", "2a", 0, 0, 0.3001], ["O", "4b", "1/3", "2/3", 0.2553], ["O", "6c", 0.3054, 0, 0.1122], ["O", "6c", 0.3606, 0, 0.4394]], "relaxed_in": "r²SCAN+U (U = 1.7 eV on Mn)", "starting_structure": "a measured one from the Crystallography Open Database", "before_relaxation": {"space_group": "P6_3cm", "cell": {"a": 6.141, "c": 11.412}, "sites": [["Ho", "2a", 0, 0, 0], ["Ho", "4b", "1/3", "2/3", 0.0425], ["Mn", "6c", 0.3224, 0, 0.2731], ["O", "2a", 0, 0, 0.2968], ["O", "4b", "1/3", "2/3", 0.2561], ["O", "6c", 0.3054, 0, 0.1131], ["O", "6c", 0.3567, 0, 0.4405]]}}, "measured": ["Measured at an unlisted temperature: a = 6.141 Å and c = 11.412 Å (Muñoz et al., Chemistry of Materials 13, 1497, 2001; COD 4002323). The relaxed volume is 1.2% smaller. In the measured cell, the relaxed fractional coordinates put every atom within 0.08 Å of its measured place."], "notes_on_the_results": {"notes": ["Relaxed HoMnO₃: space group P6_3cm, 30 atoms in the primitive cell, 12.27 Å³ per atom, 7.25 g/cm³", "Neighbours: Ho1 and Ho2 have 7 O at 2.26 to 2.39 Å. Mn has 5 O (1 at 1.87, 1 at 1.88 and 3 at 2.05 Å) [MnO₅ trigonal bipyramid]. O1 and O2 have 3 Mn at 2.05 Å and 1 Ho at 2.28 to 2.39 Å. O3 and O4 have 1 Mn at 1.87 to 1.88 Å and 3 Ho at 2.26 to 2.31 Å. The shortest Ho–Mn distance is 3.27 Å, Mn–Mn 3.52 Å and Ho–Ho 3.52 Å.", "Formation energy: −3.091 eV per atom, from hcp Ho (space group P6_3/mmc; taken without spin, though weak 5d moments would lower it by about 20 meV per atom), Mn's fitted energy and O₂'s fitted energy.", "Magnetism: undecided, since the lowest states are too close to rank with confidence. One has opposed spins and no net moment, and the results here are for another, which is ferrimagnetic, with a net moment of 1.33 μB per formula unit (μ₀M = 0.253 T). Spins are opposed in 2/3 of the Mn–Mn pairs at 3.52 Å. The moments within atomic spheres, whose radii are about 0.4 of each atom's shortest bond and so grow with it, are Mn 3.27 and −3.22 μB. Ho's 4f moment is left out, since its 4f electrons are held in the core.", "This is the lowest state found from 13 collinear starts. On the structure relaxed from parallel spins, rougher runs with fewer k-points give the states these energies in meV per Mn, by the share of Mn–Mn pairs that are opposed: this order (2/3 at 3.54 Å and 4/9 at 6.06 Å), −19.6; 2/3 at 3.54 Å and 5/9 at 6.06 Å, −19.5; 2/3 at 3.54 Å and 2/3 at 6.06 Å, −18.3; 4/9 at 3.54 Å and 2/9 at 6.06 Å, −10.3; parallel, 0. With each relaxed and with the full k-points, this state lies 20 meV per Mn below parallel spins. The gap depends on the order: in r²SCAN+U and on the same k-points, the other state, with opposed spins and no net moment, has a gap that is 0.06 eV wider. The list leaves out further states, from −9.8 up. In the list, the state at 0 is a metal.", "Occupations of the d shells' natural orbitals, out of 1 for each spin, with U = 1.7 eV on Mn: Mn, majority 1.00 × 2, 0.99 × 2, 0.46 and minority 0.26, 0.10 × 2, 0.09 × 2.", "These electrons may settle in several states, and this is the lowest that a search found in this cell.", "Band gap (r²SCAN+U): 1.32 eV, direct, at Γ. Both edges belong to the majority spin."], "on_the_method": {"caveats": ["Its ground state is ferrimagnetic by opposed spins, unequal in size or number, on sites that are all alike in the starting structure."]}}, "run_times": {"this_calculation": ["The learned potential PET-OMat, first guess at the structure, which DFT may not use (30 atoms): 8 s on 4 vCPUs (AMD EPYC).", "Our DFT code, r²SCAN+U single point, 4 runs (30 atoms, spin-polarised): from 22 s (18 k-points, light settings) to 41 s (32 k-points) on 4 vCPUs, summing to 2.1 min.", "Our DFT code, r²SCAN+U single point, 20 runs (spin-polarised): from 10 s (30 atoms, 75 k-points, light settings) to 6.2 min (30 atoms, 320 k-points) on 16 vCPUs, summing to 22 min.", "Our DFT code, r²SCAN+U search for the lowest filling of the orbitals, 2 runs (30 atoms, spin-polarised, light settings): 39 s (12 k-points) and 1.8 min (18 k-points) on 4 vCPUs (Intel Xeon).", "Our DFT code, r²SCAN+U relaxation, 4 runs (spin-polarised, 5 steps): from 22 s (30 atoms, 32 k-points) to 2.5 min (60 atoms, 16 k-points) on 16 vCPUs (AMD EPYC), summing to 4.3 min.", "Our DFT code, r²SCAN+U single point with band energies, 2 runs (30 atoms, 320 k-points, spin-polarised): 2.2 min (bands at 5 k-points) and 2.9 min (bands at 51 k-points) on 16 vCPUs (Intel Xeon).", "Together these used 8.6 vCPU-hours."]}}